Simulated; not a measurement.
{"formula": "ScTe3", "space_group": "Cmcm", "property": "band gap", "method": {"name": "HSE06, without phonons or spin–orbit coupling, but for the values that name the coupling", "program": "dft", "known_error": "In our tests HSE06 closed several narrow gaps, of up to 0.3 eV, and an optical one of 0.75 eV. A zero can also be false where the real crystal has a lower symmetry."}, "notes": ["The calculation keeps the crystal's symmetry, so it could miss a gap that needs orbitals or charges to order, or atoms to pair."], "structure": {"cell": {"a": 4.174, "b": 24.831, "c": 4.322}, "sites": [["Sc", "4c", 0, 0.1715, 0.25], ["Te", "4c", 0, 0.2925, 0.25], ["Te", "4c", 0, 0.5753, 0.25], ["Te", "4c", 0, 0.9247, 0.25]], "relaxed_in": "r²SCAN+rVV10", "starting_structure": "a guess, made by putting other elements into another crystal's structure, and relaxing or resizing it with learned potentials"}, "values": {"band_gap_eV": 0.0, "band_gap_with_spin_orbit_eV": 0.0}, "ground_state": {"method": "r²SCAN+rVV10", "program": "dft", "energy_above_hull_meV_per_atom": 89, "band_gap_eV": 0.0, "band_gap_with_spin_orbit_eV": 0.0, "magnetic_order": "none"}, "notes_on_the_results": {"notes": ["When HSE06 is made self-consistent with spin–orbit coupling, there is still no gap."]}, "run_times": {"this_property": ["HSE06 single point with band energies (8 atoms, 100 k-points, bands at 8 k-points): 3.0 min on 16 vCPUs (AMD EPYC).", "r²SCAN+SOC single point with band energies (8 atoms, 120 k-points, with a search for the band edges over many further k-points): 24 s on 16 vCPUs (AMD EPYC).", "HSE06+SOC single point with band energies (8 atoms, 100 k-points, bands at 3 k-points): 9.1 min on 32 vCPUs (AMD EPYC).", "r²SCAN single point, 2 runs (8 atoms): 11 s (60 k-points) and 19 s (480 k-points) on 4 vCPUs (AMD EPYC).", "r²SCAN single point with band energies (8 atoms, 200 k-points, bands at 179 k-points): 21 s on 16 vCPUs (AMD EPYC).", "Together these used 5.9 vCPU-hours."]}}